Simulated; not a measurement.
{"film": "amorphous InGaZnO₄ of low density (5.53 g/cm³)", "defect": "one Cl in place of an O", "method": "Plane-wave PAW DFT in our DFT code, at the one k-point (¼, ¼, ¼) and at the film's own fixed lattice. r²SCAN found the structures, with the middle of a smooth cutoff at 330 eV in the searches and then at 540 eV. HSE06, DD-PBE0 and HISS are single points at those structures, at 510 eV. DD-PBE0 has 1/ε∞ = 0.292 of exact exchange, by the film's calculated ε∞, and HISS is a double range-separated hybrid. An even number of electrons was relaxed without spin, and then tested for a lower magnetic state in r²SCAN, but not in the hybrids. \"HSE06, relaxed\" is no single point, but has each structure converged again in HSE06. At each charge DFT relaxed starting structures about the site. Where a first round of those gave a form of the wanted sort, with an even number of electrons, a learned potential proposed more. The lowest form of that sort was taken, which needn't be the lowest in the cell. Where hops were searched, it then settled, step by step, into any lower minimum that it reaches with its charge kept, either over less than 0.2 eV or, if that minimum is no hop away, by a way no higher than its lowest hop. The film wasn't annealed about it. At +1 it's the ion Cl⁻ at the chosen O's site, or within 2.5 Å of it. At −1, r²SCAN searched for a form that traps two further electrons on metals, of which one lies within 4.2 Å of that site or of the ion. Where there is none, or the level (+1/−1) lies over the conduction edge, it's a shallow donor as far as this search shows, and any such trap is at most metastable. Its starts had the ion at or beside its site, so that form and level are for an ion that has had no time to diffuse away. Parting into a neutral vacancy and a distant ion is often lower, and is estimated apart, where both were calculated. That adds the vacancy's formation energy to that of the added ion that is its cell's lowest in r²SCAN, with no interaction or barrier. Charge 0 wasn't searched, since all three traps of one electron that we tested gave it to the band in a larger cell. A formation energy has the Fermi level at the same method's conduction edge, counts Cl from ½Cl₂ and O from ½O₂ at rest, and has Kumagai and Oba's correction for a charge's images. A level (q/q′) is the Fermi level at which those charges' lowest forms tie. Unless they say otherwise, levels are counted from the same method's conduction edge in the perfect cell, with its atoms at rest, so a positive one is in the band. The valence edge is that cell's highest filled level, and a level under it means that the holes would rather be in the band. Two charges' forms may lie at different places, and what is calculated from both then includes the energy of that move. A site that has no such form, as one that traps nothing, has no value. Two sites that lead to one form count once. Each quantity is over the sites that have it in all the methods shown, if there are at least four, and a method that lacks over a fifth of its sites isn't shown. Any groups are by the metals about the defect's anion, or for a level or a filling about the O that was taken out.", "film's_making": "The film is modelled by 8 cubic, periodic and stoichiometric cells of 168 atoms, with no surface and no hydrogen of their own. A learned potential cooled each from a melt, at 10 K/ps from 1,900 to 700 K, in a swollen box that it then released, which left it less dense, with wider voids. r²SCAN relaxed the cells to zero pressure, though a cube keeps a shear stress of about 1 GPa, and aged them: it put a vacancy (neutral, and +2) or a proton at each O, or a hydride beside each metal atom, relaxed, undid that and relaxed again, and kept any form that was over 0.04 eV lower with no O–O or metal–metal bond. A wider search can still find lower ones. A sputtered or ALD film isn't made so, and its structure may differ.", "known_errors": {"levels": "At 30 sites of ten such defects in three compositions, r²SCAN's search was repeated with up to twice the starts and other random shakes. Of their 55 forms, 51 kept their energy within 0.05 eV. The other four differed by 0.3 to 0.5 eV (20 to 35% of r²SCAN's mean gap), two each way, so a search can miss a lower form. The two that fell were among the five traps beside F or Cl, so the level (+1/−1) may well be too high, there by 0.15 eV. In cells four times as large, relaxed again in r²SCAN at the lower cutoff and with no new search, 55 formation energies moved by 0.13 eV, and 39 levels by 0.12 (root mean squares; both about 9% of that gap). Those of charged added O, of two holes and of two trapped electrons moved by up to 0.5. At the same structures, 16 r²SCAN levels differed in VASP by 0.04 eV, and 47 formation energies by 0.08 (root mean squares; 3 and 6% of that gap). At 15 sites this defect's formation energy at +1 was higher there, by 0.13 eV (9%) on average, for a reason that we haven't traced. From each method's conduction edge, 27 two-electron levels of added O, and of N, F or Cl in an O's place, lay on average 0.60 eV higher in r²SCAN than in the RPA with G₀W₀'s edge, and 0.42 higher in HSE06 (20 and 14% of G₀W₀'s gap). DD-PBE0's and HISS's differed from the RPA's by 2 and 4% of it (root mean squares)."}, "lab_check": {"levels": "No energy or level of this defect in an amorphous film was compared with a measurement, so those and their trends with composition are unchecked. In crystals, the enthalpies of making ZnCl₂, GaCl₃ and InCl₃ from their metals' oxides and Cl₂, with O₂ given off, were compared with measured ones, at 298 K and with r²SCAN's harmonic modes. HSE06's were 0.06 eV off for each Cl (a root mean square; 25% of these small enthalpies), within our bar of 0.2 eV, r²SCAN's 28%, DD-PBE0's 24% and HISS's 9%. HSE06's changes between metals were off by 12% of the measured changes, within our bar of 50%. None has dispersion, which would lower these open crystals, so errors may cancel there. HSE06's gap of amorphous InGaZnO₄ is 21% under measured ones, and DD-PBE0's and HISS's are 8 to 9% over."}, "density_g/cm³": 5.53, "sites": "8 in 8 cells, each an O that was chosen at random, apart from its cell's others", "of_which_are_in_a_lower_form_of_their_cell,_to_which_the_defect_led,_and_needn't_be_typical": 2, "of_which_had_their_hops_searched,_and_so_could_settle_lower": 8, "mean_gap_eV": {"r²SCAN": 1.39, "HSE06": 2.55, "DD-PBE0": 3.66, "HISS": 3.45, "HSE06, relaxed": 2.61}, "sites_with_a_form_from_r²SCAN's_search,_by_charge": {"+1": 8, "−1": 8}, "sites_with_both_even_charges,_by_the_stablest_at_the_conduction_edge": {"r²SCAN": {"+1": 8}, "HSE06": {"+1": 8}, "HISS": {"+1": 8}, "HSE06, relaxed": {"+1": 7}}, "the level (+1/−1) from the conduction edge, in eV": {"sites": 7, "mean": {"r²SCAN": 0.59, "HSE06": 0.38, "DD-PBE0": -0.05, "HISS": 0.14, "HSE06, relaxed": 0.34}, "standard_deviation": {"r²SCAN": 0.12, "HSE06": 0.1, "DD-PBE0": 0.1, "HISS": 0.1, "HSE06, relaxed": 0.1}, "least": {"r²SCAN": 0.42, "HSE06": 0.24, "DD-PBE0": -0.19, "HISS": 0.0, "HSE06, relaxed": 0.2}, "most": {"r²SCAN": 0.71, "HSE06": 0.52, "DD-PBE0": 0.09, "HISS": 0.29, "HSE06, relaxed": 0.48}, "note": "At 4 of the 7 the trap is shallow in r²SCAN, and a larger cell may not hold it."}, "the formation energy at charge +1, in eV": {"sites": 7, "mean": {"r²SCAN": 1.27, "HSE06": 1.63, "DD-PBE0": 2.08, "HISS": 2.1, "HSE06, relaxed": 1.66}, "standard_deviation": {"r²SCAN": 0.56, "HSE06": 0.54, "DD-PBE0": 0.54, "HISS": 0.55, "HSE06, relaxed": 0.55}, "least": {"r²SCAN": 0.45, "HSE06": 0.87, "DD-PBE0": 1.34, "HISS": 1.36, "HSE06, relaxed": 0.89}, "most": {"r²SCAN": 2.23, "HSE06": 2.55, "DD-PBE0": 3.0, "HISS": 3.07, "HSE06, relaxed": 2.58}}, "the formation energy at charge −1, in eV": {"sites": 8, "mean": {"r²SCAN": 2.36, "HSE06": 2.29, "DD-PBE0": 1.9, "HISS": 2.29, "HSE06, relaxed": 2.25}, "standard_deviation": {"r²SCAN": 0.68, "HSE06": 0.66, "DD-PBE0": 0.64, "HISS": 0.65, "HSE06, relaxed": 0.65}, "least": {"r²SCAN": 1.62, "HSE06": 1.6, "DD-PBE0": 1.24, "HISS": 1.67, "HSE06, relaxed": 1.56}, "most": {"r²SCAN": 3.66, "HSE06": 3.58, "DD-PBE0": 3.19, "HISS": 3.64, "HSE06, relaxed": 3.54}, "note": "At 5 of the 8 the trap is shallow in r²SCAN, and a larger cell may not hold it."}, "the Fermi level at which the ion at charge +1 would take two electrons and part into a neutral vacancy and a distant ion, from the conduction edge, in eV": {"sites": 5, "mean": {"r²SCAN": 0.42, "HSE06": 0.21, "DD-PBE0": -0.23, "HISS": -0.04, "HSE06, relaxed": 0.17}, "standard_deviation": {"r²SCAN": 0.1, "HSE06": 0.1, "DD-PBE0": 0.09, "HISS": 0.07, "HSE06, relaxed": 0.1}, "least": {"r²SCAN": 0.31, "HSE06": 0.1, "DD-PBE0": -0.32, "HISS": -0.14, "HSE06, relaxed": 0.06}, "most": {"r²SCAN": 0.58, "HSE06": 0.36, "DD-PBE0": -0.09, "HISS": 0.07, "HSE06, relaxed": 0.31}, "note": "Those that have it needn't be typical."}, "the energy of filling the same site's vacancy from ½Cl₂, from charge 0 to +1, with electrons at the conduction edge, in eV": {"sites": 6, "mean": {"r²SCAN": -2.18, "HSE06": -1.65, "DD-PBE0": -1.31, "HISS": -1.66, "HSE06, relaxed": -1.6}, "standard_deviation": {"r²SCAN": 0.4, "HSE06": 0.45, "DD-PBE0": 0.48, "HISS": 0.55, "HSE06, relaxed": 0.45}, "least": {"r²SCAN": -2.72, "HSE06": -2.32, "DD-PBE0": -2.06, "HISS": -2.53, "HSE06, relaxed": -2.28}, "most": {"r²SCAN": -1.51, "HSE06": -0.94, "DD-PBE0": -0.57, "HISS": -0.84, "HSE06, relaxed": -0.91}, "note": "Those that have it needn't be typical."}, "the energy of filling the same site's vacancy from ½Cl₂, from charge +2 to +1, with electrons at the conduction edge, in eV": {"sites": 6, "mean": {"r²SCAN": -1.93, "HSE06": -1.88, "DD-PBE0": -2.44, "HISS": -2.52, "HSE06, relaxed": -1.91}, "standard_deviation": {"r²SCAN": 0.63, "HSE06": 0.65, "DD-PBE0": 0.65, "HISS": 0.66, "HSE06, relaxed": 0.65}, "least": {"r²SCAN": -2.83, "HSE06": -2.79, "DD-PBE0": -3.35, "HISS": -3.46, "HSE06, relaxed": -2.81}, "most": {"r²SCAN": -1.11, "HSE06": -1.06, "DD-PBE0": -1.65, "HISS": -1.82, "HSE06, relaxed": -1.09}, "note": "Those that have it needn't be typical."}}